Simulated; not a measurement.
{"formula": "Cs2CeHoSe4", "space_group": "P-3m1", "property": "band gap", "method": {"name": "HSE06, without phonons or spin–orbit coupling", "program": "our DFT code", "known_error": "We have no test on such magnets, and in our tests on 44 magnetic insulators of 3d metals HSE06 missed the measured gap by 0.7 eV on average."}, "notes": ["The least direct gap is taken within one spin.", "Real 4f levels can lie within the gap, and absorb light below it.", "The remaining notes are on the crystal's structure and ground state.", "Ho is calculated as trivalent, with its 4f electrons held in the core, so their moment and levels are left out. Its PAW file is pslibrary's, regenerated with an added f projector that was set by agreement with VASP.", "r²SCAN leaves the 4f electron of trivalent Ce at the Fermi level, which can make an insulator a metal. A partly filled 4f shell has several states in r²SCAN, and a calculation can end in one that is up to 0.1 eV per atom above the lowest.", "r²SCAN+rVV10 can choose the wrong magnetic order, or give one to a crystal that really has none."], "caution": "The crystal's structure or ground state is in some doubt; see the notes after the results.", "values": {"band_gap_eV": 2.68, "gap_type": "indirect", "valence_top_at": "Γ", "conduction_bottom_at": "M", "least_direct_gap_eV": 2.89, "least_direct_gap_at": "M"}, "structure": {"cell": {"a": 4.288, "c": 16.623}, "sites": [["Cs", "2d", "1/3", "2/3", 0.2544], ["Ce", "1a", 0, 0, 0], ["Ho", "1b", 0, 0, 0.5], ["Se", "2d", "1/3", "2/3", 0.5903], ["Se", "2d", "1/3", "2/3", 0.9008]], "relaxed_in": "r²SCAN+rVV10", "starting_structure": "a calculated one from the Open Quantum Materials Database"}, "ground_state": {"method": "r²SCAN+rVV10", "program": "our DFT code", "energy_above_hull_meV_per_atom": 9, "band_gap_eV": 0.72, "magnetic_order_without_the_4f_moments_of_Ho": "ferromagnetic", "kind_of_order_is_decided_in_this_method": false}, "notes_on_the_results": {"notes": ["Both edges belong to the majority spin.", "The remaining notes are on the crystal's structure and ground state.", "The magnetic order is undecided, since the lowest states are too close to rank with confidence.", "The gap depends on the order: in r²SCAN+rVV10 and on the same k-points, another state, with opposed spins and no net moment, has a gap that is 0.06 eV wider."]}, "run_times": {"this_property": ["Our DFT code, HSE06 single point with band energies (8 atoms, 36 k-points, bands at 3 k-points, spin-polarised): 2.4 min on 16 vCPUs (AMD EPYC)."]}}